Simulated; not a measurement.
{"formula": "Ca2Mg5Si8O22F2", "space_group": "C2/m", "property": "large polarons", "method": {"name": "r²SCAN, by Fröhlich's model and Feynman's solution of it, from the band masses, the Born charges and the vibrations at Γ", "program": "dft", "known_error": "In our tests on six simple semiconductors and halides, the electrons' coupling lay within 20% of the value that follows from measurements in five (listed by Devreese, arXiv:cond-mat/0004497) and was half of it in CuCl (whose measured phonon we took from memory), and holes, edges of d or f bands and compounds of Pb, Bi or Po weren't tested."}, "notes": ["Masses are in electron masses, at the polar phonons' energy from each band edge, and α is the Fröhlich coupling. The model leaves out short-range forces, which can trap a carrier whatever its α.", "The remaining notes are on the crystal's structure and ground state.", "The gap in r²SCAN is typically 20 to 30% too narrow, by our tests."], "values": {"electron_frohlich_coupling": 2.21, "electron_polaron_binding_meV": 176, "electron_polaron_mass_m_e": 0.75, "hole_frohlich_coupling": 7.76, "hole_polaron_binding_meV": null, "hole_polaron_mass_m_e": null, "mean_longitudinal_polar_phonon_meV": 77}, "structure": {"cell": {"a": 9.82, "b": 17.998, "c": 5.268, "beta": 104.65}, "sites": [["Ca", "4g", 0, 0.2779, 0], ["Mg", "2c", 0, 0, 0.5], ["Mg", "4g", 0, 0.0883, 0], ["Mg", "4h", 0, 0.1762, 0.5], ["Si", "8j", 0.2111, 0.3289, 0.6957], ["Si", "8j", 0.218, 0.4163, 0.2029], ["O", "4i", 0.3405, 0, 0.7926], ["O", "8j", 0.1124, 0.0848, 0.718], ["O", "8j", 0.1185, 0.1698, 0.2244], ["O", "8j", 0.1354, 0.2512, 0.7081], ["O", "8j", 0.1527, 0.3647, 0.3989], ["O", "8j", 0.1551, 0.3807, 0.9117], ["F", "4i", 0.1017, 0, 0.2121]], "relaxed_in": "r²SCAN", "starting_structure": "a measured one from the Crystallography Open Database"}, "ground_state": {"method": "r²SCAN", "program": "dft", "energy_above_hull_meV_per_atom": 0, "magnetic_order": "none"}, "notes_on_the_results": {"notes": ["ε∞ is 2.57 and ε₀ is 6.32, and 1/ε∞ − 1/ε₀, as a mean over directions, is 0.231. The longitudinal polar modes that screen most lie between 30 and 142 meV. One mean stands for them only roughly.", "Electrons, at Γ: the conductivity mass is 0.49, and α uses ⟨√m⟩² = 0.48. Summed over the polar modes, α is 2.21, and with a mean phonon of 77 meV the length √(ħ/2mω) is 10.1 Å. The polaron is bound by 176 meV, and its mass is 0.75.", "Holes, at Γ: the conductivity mass is 4.4, and α uses ⟨√m⟩² = 6.3. Summed over the polar modes, α is 7.76, and with a mean phonon of 79 meV the length √(ħ/2mω) is 2.8 Å. The polaron is bound by 738 meV, and its mass is 310. With the band's anisotropy, the coupling adds to the polaron's mass, to first order, as α = 12.33 would in a round band. By direction and band, the masses run from about 1.4 to 40 or more, so one mass stands for them only roughly. The polaron's binding and mass count as no value, since so strongly coupled a carrier may well trap itself and hop, which a large polaron's model doesn't describe. Many carriers would lie further from the edge than the band was followed, so the conductivity mass and the polaron's mass are rough.", "Each band within 0.12 eV of an edge is calculated out to 0.4 Å⁻¹ from it, and interpolated smoothly between the calculated directions. The conductivity mass is from the carriers' mean squared speed in those bands, by Boltzmann's weights. Their kT is set to two fifths of the phonons' energy, so that a parabolic band's current would be carried at that energy.", "For the coupling and the range of masses, a band is taken as a parabola in each direction, which understates α and the polaron's mass where it flattens further out. Where it doesn't reach the phonons' energy, the parabola is fitted where it comes nearest to that, and is rough. In the coupling, a split-off band counts by its Boltzmann factor at 300 K, or is left out if it's over 0.04 eV away and flat in some direction. A polaron's mass is the conductivity mass times the factor that Feynman's whole solution gives for the ellipsoid that best fits its band."]}, "run_times": {"this_property": ["r²SCAN DFPT Γ-point phonons, permittivity and Born charges with their ground state (39 atoms, 24 k-points, further k-points of its own for the field's response): 2.3 min on 16 vCPUs (AMD EPYC).", "r²SCAN single point with band energies (39 atoms, 24 k-points, bands at 105 k-points): 41 s on 16 vCPUs (AMD EPYC).", "Together these used 47 vCPU-minutes."]}}